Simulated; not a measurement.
{"formula": "V2Cr6Mn", "space_group": "C2/m", "property": "relaxed structure and formation energy", "method": {"name": "r²SCAN", "program": "dft", "known_error": "On magnetic metals in our tests, it missed measured formation enthalpies by 0.08 eV per atom and volumes by 2% on average. Its competing phases and elements may have used any of our builds. Put on one zero, their energies agreed within 0.13 meV per atom in nine of ten, but about one magnetic run in fifty ended in another state."}, "notes": ["A learned potential took the relaxation's first steps, and DFT finished it. No distortion of lower symmetry was looked for, except any that an order of spins or orbitals brings, so the crystal may be unstable against one.", "The hull is built from a list of measured and predicted phases of these elements, in the same method. Most of those were relaxed by a learned potential and then loosely by DFT, which in a few left the potential's cell as it was.", "In our tests the cohesive energies of 22 transition metals missed by 0.4 eV per atom on average, and a compound carries its elements' errors in proportion.", "The states at the Fermi level are averaged over about 0.1 eV.", "A label such as Cr1 counts that element's sites, in the structure's order.", "The formation energy is relative to bcc V, antiferromagnetic bcc Cr and antiferromagnetic δ-Mn (lower in r²SCAN than its usual form).", "Our list of phases has no other structure of this formula, so none was compared.", "r²SCAN puts the magnetic metals Cr, Fe and Co too low in energy beside many of their compounds, so one that has been made can seem unstable, most of all where that element is among its competing phases. In our tests, the formation energies of CoSb, Co₂P, Zr₂Co, HfCo₂, FeGe, FeSi and Cr₃Si lay about 0.1 to 0.2 eV per atom above measured ones, but those of Pt's alloys with Cr or Fe (CrPt₃, FePt, FePt₃ and Fe₃Pt) lay about as far below.", "r²SCAN can give a metal moments that are too large, or that the real one lacks, and can choose the wrong order."], "structure": {"cell": {"a": 9.385, "b": 2.958, "c": 8.898, "beta": 108.58}, "sites": [["V", "4i", 0.3354, 0, 0.7786], ["Cr", "4i", 0.0006, 0, 0.6665], ["Cr", "4i", 0.3301, 0, 0.112], ["Cr", "4i", 0.3336, 0, 0.4446], ["Mn", "2a", 0, 0, 0]], "relaxed_in": "r²SCAN", "before_relaxation": {"source": "a calculated one from the Alexandria database", "space_group": "C2/m", "cell": {"a": 9.092, "b": 2.87, "c": 8.601, "beta": 108.65}, "sites": [["V", "4i", 0.3356, 0, 0.7792], ["Cr", "4i", 0.0022, 0, 0.6661], ["Cr", "4i", 0.3332, 0, 0.1099], ["Cr", "4i", 0.3348, 0, 0.4464], ["Mn", "2a", 0, 0, 0]]}}, "values": {"formation_energy_eV_per_atom": -0.028, "energy_above_hull_meV_per_atom": 25, "cohesive_energy_eV_per_atom": 3.75, "band_gap_eV": 0.0, "states_at_fermi_level_per_eV_per_atom": 0.42, "unenhanced_sommerfeld_coefficient_mJ_per_K2_per_mol_of_atoms": 1.0, "density_g_per_cm3": 6.65, "volume_Å3_per_atom": 13.01, "magnetic_order": "antiferromagnetic", "kind_of_order_is_decided_in_this_method": true, "net_moment_μB_per_formula_unit": 0.0, "dimensions_of_bonding": 3, "is_polar": false, "nearest_neighbours_Å": {"Cr–Cr": 2.55, "V–Cr": 2.55, "V–Mn": 2.55}, "neighbours": {"V": "10 Cr (6 at 2.55 to 2.58 and 4 at 2.97 to 2.98 Å), 2 Mn at 2.55 Å and 2 V at 2.96 Å", "Cr1": "10 Cr (6 at 2.56 to 2.57 and 4 at 2.96 to 2.97 Å), 3 V (2 at 2.56 and 1 at 2.98 Å) and 1 Mn at 2.97 Å", "Cr2": "7 Cr (4 at 2.55 to 2.57 and 3 at 2.95 to 2.96 Å), 4 V (2 at 2.55 and 2 at 2.98 Å) and 3 Mn (2 at 2.59 and 1 at 2.94 Å)", "Cr3": "11 Cr (6 at 2.56 to 2.57 and 5 at 2.95 to 2.97 Å) and 3 V (2 at 2.58 and 1 at 2.97 Å)", "Mn": "4 V at 2.55 Å, 8 Cr (4 at 2.59, 2 at 2.94 and 2 at 2.97 Å) and 2 Mn at 2.96 Å"}, "lowest_mixture_of_other_formulas": [{"formula": "Cr", "share_of_atoms": 0.556}, {"formula": "V2CrMn", "space_group": "Fm-3m", "share_of_atoms": 0.444, "formation_energy_eV_per_atom": -0.12, "structure_is_from": "the Materials Project"}], "energy_above_that_mixture_meV_per_atom": 25}, "run_times": {"relaxation_and_ground_state": ["The learned potential PET-OMat, first guess at the structure, which DFT may not use (9 atoms): 7 s on 4 vCPUs (AMD EPYC).", "r²SCAN single point, 3 runs (9 atoms): from 18 s (480 k-points, light settings) to 29 s (108 k-points, spin-polarised) on 4 vCPUs (AMD EPYC), summing to 67 s.", "r²SCAN single point, 30 runs: from 9 s (9 atoms, 864 k-points) to 47 s (18 atoms, 240 k-points, spin-polarised, light settings) on 16 vCPUs, summing to 11 min.", "r²SCAN relaxation, 11 runs: from 13 s (9 atoms, 432 k-points, 6 steps) to 64 s (9 atoms, 400 k-points, spin-polarised, 12 steps) on 16 vCPUs, summing to 8.1 min.", "r²SCAN single point, 3 runs (9 atoms, spin-polarised, light settings): from 59 s (432 k-points) to 3.4 min (480 k-points) on 16 vCPUs, summing to 6.9 min.", "r²SCAN single point (9 atoms, 108 k-points, spin-polarised): 5.6 min on 4 vCPUs (AMD EPYC).", "r²SCAN single point with band energies (18 atoms, 420 k-points, bands at 270 k-points, spin-polarised): 77 s on 16 vCPUs (AMD EPYC).", "Together these used 7.8 vCPU-hours."]}}